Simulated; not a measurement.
{"formula": "Sr4In5Ge2", "space_group": "P2/m", "property": "electric field gradients and quadrupole couplings", "method": {"name": "r²SCAN", "program": "dft", "known_error": "In our tests on 74 crystals, 83 quadrupole couplings of various elements lay typically 10% from the measured ones, and within 25% four times in five, though small ones can be far off."}, "notes": ["The gradients are for atoms at rest. Vzz is the tensor's principal value of largest size. A coupling is the size of eQVzz/h, for the isotope's tabulated quadrupole moment Q (Stone, IAEA, INDC(NDS)-0833, 2021). A site's number counts its element's sites in the structure's order.", "Spin–orbit coupling is left out, which can move the gradients at and beside In. In our tests it moved some heavy elements' by next to nothing, and Bi's in Bi₂Se₃ by over half."], "caution": "Some of these results are doubtful; see the notes after them.", "values": {"sites": {"Sr1": {"Vzz_1e21_V_per_m2": 2.13, "asymmetry": 0.65, "isotope": "87Sr", "quadrupole_coupling_size_MHz": 15.7, "highest_NQR_line_MHz": 2.53}, "Sr2": {"Vzz_1e21_V_per_m2": 1.94, "asymmetry": 0.46, "isotope": "87Sr", "quadrupole_coupling_size_MHz": 14.3, "highest_NQR_line_MHz": 2.34}, "In1": {"Vzz_1e21_V_per_m2": -6.9, "asymmetry": 0.5, "Vzz_axis": "at 31° to its shortest bond (to In)", "isotope": "115In", "quadrupole_coupling_size_MHz": 129, "highest_NQR_line_MHz": 21.0}, "In2": {"Vzz_1e21_V_per_m2": -6.57, "asymmetry": 0.84, "Vzz_axis": "along b", "isotope": "115In", "quadrupole_coupling_size_MHz": 123, "highest_NQR_line_MHz": 19.2}, "In3": {"Vzz_1e21_V_per_m2": 5.32, "asymmetry": 0.96, "Vzz_axis": "at 66° to its shortest bond (to Ge)", "isotope": "115In", "quadrupole_coupling_size_MHz": 99.3, "highest_NQR_line_MHz": 15.3}, "Ge": {"Vzz_1e21_V_per_m2": -5.93, "asymmetry": 0.38, "isotope": "73Ge", "quadrupole_coupling_size_MHz": 28.1, "highest_NQR_line_MHz": 4.63}}}, "structure": {"cell": {"a": 7.661, "b": 5.005, "c": 8.819, "beta": 87.83}, "sites": [["Sr", "2m", 0.2545, 0, 0.6146], ["Sr", "2m", 0.2858, 0, 0.1468], ["In", "1b", 0, 0.5, 0], ["In", "2n", 0.0744, 0.5, 0.3477], ["In", "2n", 0.3693, 0.5, 0.8853], ["Ge", "2n", 0.4326, 0.5, 0.3743]], "relaxed_in": "r²SCAN", "starting_structure": "a calculated one from the Alexandria database"}, "ground_state": {"method": "r²SCAN", "program": "dft", "energy_above_hull_meV_per_atom": 116, "magnetic_order": "none"}, "notes_on_the_results": {"notes": ["By Löwdin's projections, In1's p orbital along the axis of Vzz holds 0.73 electrons, and the two across it 0.69 each on average; In2's p orbital along the axis of Vzz holds 0.86 electrons, and the two across it 0.65 each on average; In3's p orbital along the axis of Vzz holds 0.66 electrons, and the two across it 0.77 each on average. These counts move charge from anions to cations, so they compare only between sites with like neighbours, and to about 0.03 electron. In our tests such counts followed large changes of a gradient, but not always those of about 10%.", "At Sr1, Sr2 and Ge, a coarser mesh of k-points may change the gradient by up to a quarter, or by 0.04 × 10²¹ V/m² where it is small.", "Where the asymmetry is near 1, Vzz's sign and axis say little."]}, "run_times": {"this_property": ["r²SCAN single point with electric field gradients, 2 runs (11 atoms): 18 s (280 k-points) and 35 s (540 k-points) on 16 vCPUs (Intel Xeon).", "r²SCAN single point (11 atoms, 280 k-points): 16 s on 16 vCPUs (AMD EPYC).", "Together these used 18 vCPU-minutes."]}}